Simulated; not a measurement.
{"material": "amorphous Al₀.₈Ta₀.₂O₁.₂₄N₀.₃₁ on 4H-SiC", "family": "amorphous insulators on GaN and silicon carbide", "design": {"channel": "4H-SiC", "host": "Al", "guest": "Ta", "share": 0.2, "nitrogen": 0.2}, "what": "one cell of amorphous Al₀.₈Ta₀.₂O₁.₂₄N₀.₃₁", "formula": "Al37Ta9N14O57", "method": "Quenched from the melt with the learned potential PET-MAD, which also gave the vibrations, and relaxed with its cell in r²SCAN (our DFT code). The gap with vibrations is from one snapshot, so its difference from the gap at rest is noisy. A gap is at Γ. It passes over one filled level for every 20 anions, and up to as many empty ones that are spread over fewer than ten atoms. The optical permittivity is from r²SCAN in VASP.", "check_against_measurements": {"summary": "Barriers for holes were compared with 18 photoemission values from three groups, mostly of simple oxides on GaN. A change of insulator within one group's values was 0.63 eV off, against 1.03 eV for predicting no change, but among the metal oxides alone it was hardly better than predicting no change. Barriers for electrons failed the same check (1.6 eV off, no better than no change), and oxynitrides, the interface's own dipole and the other properties are unchecked.", "properties": {"barrier for holes": {"bar": "missed, with an error in a change of 0.63 eV, where 0.5 was allowed and predicting no change gives 1.03", "least_change_taken_as_resolved": "0.65 eV"}}, "failed": {"barrier for electrons": "an error in a change of 1.63 eV, against a bar of 0.50 and 1.60 for predicting no change"}}, "known_limit": "Against 12 measured cases on GaN and SiC, ten of this method's conduction edges were within about 0.8 eV, as often high as low. MgO's was about 3 eV too low, and that of an oxide of Al and Ti 1.5 eV too high. So a change in the barrier for electrons between insulators was no better than predicting none.", "caveats": ["By our own rule, a cell is partly crystallised if its cations' strongest Bragg peak is over half a perfect crystal's. Glassy ones have 0.15 to 0.4 of it, and some lie between.", "The hybrid's gaps of these glasses can miss those of real films by about 2 eV either way. Silica's is 9.9 eV against a measured 8.9 (Afanas'ev and Stesmans, 2000), and MgO's barriers on GaN are 2.3 eV for holes and 0.1 for electrons, against a measured 1.2 and 2.8 (Supardan and colleagues, 2019)."], "quench_ps": 14.4, "partly_crystallised": false, "gap_ev": {"r2scan": 3.799, "hse06": 4.797, "dielectric_dependent_pbe0": 6.01, "dielectric_dependent_pbe0_with_vibrations": 5.858}, "cations": {"Al": {"anions_around": 4.297, "median_bond_angstrom": 1.811}, "Ta": {"anions_around": 6.0, "median_bond_angstrom": 2.052}}, "largest_force_left_ev_angstrom": 0.033, "structure_from_learned_potential": {"lattice_angstrom": [[11.239, 0.0, 0.0], [0.0, 11.239, 0.0], [0.0, 0.0, 11.239]], "sites_fractional": [["O", 0.4279, 0.7414, 0.1782], ["N", 0.199, 0.6196, 0.021], ["O", 0.8143, 0.6419, 0.081], ["O", 0.4742, 0.5476, 0.3602], ["Al", 0.3017, 0.8535, 0.4145], ["O", 0.9147, 0.3045, 0.8701], ["N", 0.9959, 0.1919, 0.6443], ["Al", 0.7586, 0.7611, 0.3947], ["Al", 0.8447, 0.1233, 0.1521], ["Al", 0.0708, 0.6699, 0.3814], ["O", 0.967, 0.4531, 0.7082], ["Al", 0.6752, 0.6862, 0.6874], ["Al", 0.3191, 0.6338, 0.7067], ["O", 0.1437, 0.2065, 0.8688], ["Al", 0.0938, 0.5014, 0.6285], ["O", 0.7431, 0.054, 0.0664], ["Al", 0.6526, 0.0765, 0.4374], ["Al", 0.9921, 0.1748, 0.91], ["Al", 0.189, 0.8913, 0.6524], ["Al", 0.6839, 0.3132, 0.5504], ["O", 0.1311, 0.4571, 0.8695], ["O", 0.0627, 0.5466, 0.4784], ["O", 0.0176, 0.3453, 0.2593], ["O", 0.9166, 0.0911, 0.2901], ["Al", 0.975, 0.4491, 0.8895], ["Al", 0.4868, 0.866, 0.0923], ["O", 0.1567, 0.3694, 0.5598], ["N", 0.6591, 0.6752, 0.2952], ["O", 0.0779, 0.7906, 0.8976], ["O", 0.5969, 0.4085, 0.8869], ["O", 0.6359, 0.8229, 0.0754], ["Al", 0.6456, 0.5076, 0.3191], ["O", 0.9889, 0.4643, 0.0572], ["Ta", 0.3666, 0.6413, 0.0341], ["Ta", 0.5726, 0.8715, 0.5403], ["N", 0.9303, 0.7558, 0.4197], ["Al", 0.4407, 0.085, 0.2581], ["Al", 0.2531, 0.098, 0.8171], ["N", 0.5678, 0.4006, 0.2117], ["O", 0.828, 0.8473, 0.2314], ["O", 0.5343, 0.1743, 0.8133], ["N", 0.5564, 0.8048, 0.7093], ["O", 0.9483, 0.6044, 0.8805], ["O", 0.2159, 0.4362, 0.3103], ["O", 0.3336, 0.9959, 0.3266], ["Al", 0.5009, 0.107, 0.9609], ["Ta", 0.9293, 0.1481, 0.4942], ["O", 0.2319, 0.9478, 0.518], ["O", 0.367, 0.5375, 0.6032], ["O", 0.6986, 0.6497, 0.8439], ["N", 0.181, 0.3229, 0.0782], ["Ta", 0.9804, 0.8909, 0.8125], ["Al", 0.7303, 0.743, 0.1665], ["Al", 0.8258, 0.6892, 0.9264], ["Ta", 0.9405, 0.9189, 0.3407], ["O", 0.6452, 0.4402, 0.4682], ["Ta", 0.1624, 0.4881, 0.1406], ["N", 0.3897, 0.2382, 0.2162], ["O", 0.1746, 0.1264, 0.2009], ["O", 0.6852, 0.9224, 0.4062], ["O", 0.5385, 0.3051, 0.6321], ["Al", 0.9067, 0.5446, 0.1648], ["Al", 0.8966, 0.8212, 0.5759], ["O", 0.4164, 0.3505, 0.4531], ["Al", 0.1078, 0.6353, 0.8763], ["O", 0.5843, 0.1291, 0.3044], ["O", 0.0424, 0.5924, 0.2373], ["O", 0.5879, 0.5486, 0.6809], ["N", 0.4558, 0.8025, 0.4387], ["O", 0.8378, 0.8455, 0.9438], ["O", 0.4697, 0.0154, 0.1208], ["O", 0.5659, 0.963, 0.915], ["O", 0.7503, 0.3155, 0.696], ["O", 0.9688, 0.1705, 0.0668], ["Al", 0.1582, 0.2175, 0.5943], ["Al", 0.0861, 0.399, 0.4139], ["Al", 0.4937, 0.697, 0.3214], ["Al", 0.2841, 0.1916, 0.1027], ["N", 0.3529, 0.4954, 0.135], ["O", 0.5313, 0.5673, 0.0095], ["Al", 0.7115, 0.9312, 0.9835], ["Al", 0.0705, 0.2366, 0.1631], ["O", 0.5646, 0.2306, 0.0462], ["Al", 0.8634, 0.339, 0.3123], ["O", 0.9365, 0.3352, 0.4514], ["Al", 0.6129, 0.3031, 0.7755], ["O", 0.2109, 0.7329, 0.3826], ["O", 0.3941, 0.8142, 0.9744], ["O", 0.8085, 0.4811, 0.2737], ["Al", 0.6183, 0.2444, 0.1986], ["Ta", 0.4943, 0.3996, 0.0435], ["O", 0.4061, 0.6254, 0.8451], ["Al", 0.4581, 0.1412, 0.6679], ["O", 0.1219, 0.1606, 0.445], ["N", 0.9106, 0.9771, 0.5038], ["Ta", 0.3907, 0.3952, 0.3002], ["O", 0.8512, 0.8138, 0.7306], ["O", 0.0989, 0.9296, 0.306], ["O", 0.3696, 0.3582, 0.9341], ["O", 0.3064, 0.7954, 0.7116], ["Al", 0.5641, 0.5592, 0.8426], ["O", 0.3348, 0.1215, 0.9646], ["O", 0.3881, 0.0118, 0.7633], ["O", 0.1628, 0.6131, 0.7223], ["Al", 0.4928, 0.4619, 0.5555], ["N", 0.7246, 0.7569, 0.5517], ["Al", 0.9065, 0.311, 0.7091], ["Al", 0.2152, 0.3403, 0.9191], ["O", 0.292, 0.1826, 0.6773], ["O", 0.152, 0.9844, 0.7747], ["O", 0.9336, 0.0445, 0.8581], ["Ta", 0.4406, 0.8613, 0.81], ["O", 0.7758, 0.2541, 0.2092], ["N", 0.7592, 0.1911, 0.4779], ["N", 0.5425, 0.0434, 0.5599], ["O", 0.0441, 0.8341, 0.6508], ["Al", 0.1868, 0.054, 0.3463]]}, "structure_after_r2scan": {"lattice_angstrom": [[10.933, 0.031, 0.01], [0.031, 11.556, -0.296], [0.01, -0.296, 11.29]], "sites_fractional": [["O", 0.4208, 0.7388, 0.178], ["N", 0.1957, 0.634, 0.0314], ["O", 0.8141, 0.6449, 0.0821], ["O", 0.4714, 0.5502, 0.3464], ["Al", 0.2922, 0.8608, 0.4236], ["O", 0.915, 0.3053, 0.8692], ["N", 0.9996, 0.1916, 0.6364], ["Al", 0.7555, 0.7589, 0.3932], ["Al", 0.8439, 0.1262, 0.163], ["Al", 0.0717, 0.6644, 0.3851], ["O", 0.9913, 0.4423, 0.719], ["Al", 0.6844, 0.7027, 0.6934], ["Al", 0.3241, 0.6325, 0.716], ["O", 0.1388, 0.2049, 0.8703], ["Al", 0.1056, 0.4978, 0.6268], ["O", 0.7415, 0.052, 0.0803], ["Al", 0.6503, 0.0705, 0.4364], ["Al", 0.9821, 0.1752, 0.9119], ["Al", 0.1887, 0.8806, 0.6715], ["Al", 0.6953, 0.325, 0.54], ["O", 0.1456, 0.4556, 0.9026], ["O", 0.065, 0.5457, 0.4817], ["O", 0.0157, 0.3364, 0.2636], ["O", 0.9179, 0.0822, 0.2943], ["Al", 0.9829, 0.4459, 0.8929], ["Al", 0.4717, 0.8639, 0.1032], ["O", 0.1603, 0.3652, 0.5483], ["N", 0.6557, 0.6754, 0.29], ["O", 0.0695, 0.7901, 0.8984], ["O", 0.6078, 0.4125, 0.8756], ["O", 0.6282, 0.8311, 0.0801], ["Al", 0.6419, 0.511, 0.3115], ["O", 0.9847, 0.4592, 0.0601], ["Ta", 0.3685, 0.6384, 0.0309], ["Ta", 0.5698, 0.8708, 0.5388], ["N", 0.9307, 0.7571, 0.4178], ["Al", 0.4344, 0.0814, 0.2716], ["Al", 0.2453, 0.0966, 0.8145], ["N", 0.5676, 0.3982, 0.2024], ["O", 0.8289, 0.8431, 0.227], ["O", 0.5394, 0.1801, 0.7888], ["N", 0.5562, 0.8145, 0.7112], ["O", 0.9507, 0.5978, 0.8875], ["O", 0.2135, 0.4407, 0.3003], ["O", 0.3255, 0.004, 0.3487], ["Al", 0.5077, 0.1256, 0.9323], ["Ta", 0.9247, 0.1419, 0.4886], ["O", 0.2404, 0.9377, 0.5479], ["O", 0.3663, 0.5441, 0.5997], ["O", 0.7003, 0.6596, 0.8476], ["N", 0.1934, 0.3167, 0.0821], ["Ta", 0.9697, 0.8898, 0.8196], ["Al", 0.7216, 0.7452, 0.1646], ["Al", 0.8299, 0.6895, 0.9334], ["Ta", 0.9404, 0.9117, 0.3396], ["O", 0.6517, 0.445, 0.4566], ["Ta", 0.1639, 0.4884, 0.127], ["N", 0.4013, 0.232, 0.2231], ["O", 0.1758, 0.1223, 0.1865], ["O", 0.6844, 0.9172, 0.4052], ["O", 0.5461, 0.3302, 0.6209], ["Al", 0.9036, 0.5482, 0.1644], ["Al", 0.8933, 0.8257, 0.5749], ["O", 0.4173, 0.3652, 0.4451], ["Al", 0.109, 0.6403, 0.8854], ["O", 0.586, 0.1204, 0.3043], ["O", 0.0434, 0.5883, 0.2383], ["O", 0.5947, 0.5639, 0.6783], ["N", 0.4507, 0.8028, 0.4378], ["O", 0.8347, 0.8448, 0.9474], ["O", 0.4362, 0.004, 0.1365], ["O", 0.5688, 0.9789, 0.9153], ["O", 0.7596, 0.3268, 0.6871], ["O", 0.9626, 0.1756, 0.0689], ["Al", 0.1593, 0.2171, 0.5831], ["Al", 0.0816, 0.3992, 0.41], ["Al", 0.4849, 0.696, 0.3187], ["Al", 0.2988, 0.1842, 0.1026], ["N", 0.3553, 0.4926, 0.1177], ["O", 0.5473, 0.5685, 0.0113], ["Al", 0.7069, 0.9341, 0.9939], ["Al", 0.0762, 0.2393, 0.1575], ["O", 0.5691, 0.2309, 0.0358], ["Al", 0.8581, 0.3467, 0.3109], ["O", 0.9232, 0.3407, 0.4534], ["Al", 0.6158, 0.3097, 0.7581], ["O", 0.209, 0.7356, 0.3872], ["O", 0.4062, 0.8059, 0.9699], ["O", 0.8072, 0.4831, 0.2671], ["Al", 0.6003, 0.2371, 0.1973], ["Ta", 0.5076, 0.4066, 0.0339], ["O", 0.4073, 0.607, 0.8503], ["Al", 0.447, 0.1218, 0.6625], ["O", 0.1218, 0.1572, 0.4355], ["N", 0.9103, 0.9763, 0.5035], ["Ta", 0.3896, 0.3967, 0.294], ["O", 0.8377, 0.8123, 0.7291], ["O", 0.1033, 0.9254, 0.3024], ["O", 0.384, 0.3472, 0.927], ["O", 0.3052, 0.7887, 0.7339], ["Al", 0.5739, 0.5606, 0.8399], ["O", 0.3414, 0.1247, 0.9557], ["O", 0.3848, 0.0122, 0.7609], ["O", 0.1657, 0.6038, 0.7348], ["Al", 0.4995, 0.4686, 0.5573], ["N", 0.7205, 0.7596, 0.5483], ["Al", 0.9159, 0.3101, 0.7085], ["Al", 0.2254, 0.3287, 0.9244], ["O", 0.2872, 0.177, 0.6746], ["O", 0.1476, 0.977, 0.7928], ["O", 0.9218, 0.0445, 0.8598], ["Ta", 0.4441, 0.8723, 0.8175], ["O", 0.7666, 0.2512, 0.2221], ["N", 0.7541, 0.1849, 0.4837], ["N", 0.5374, 0.0386, 0.5535], ["O", 0.0378, 0.8315, 0.6582], ["Al", 0.178, 0.058, 0.3249]]}, "run_times": ["r²SCAN and HSE06 on the channel's crystal in our DFT code (8 atoms): 8 s on 16 vCPUs (Intel Xeon).", "melt, quench and vibrations of the glass with PET-MAD, 6 runs (117 atoms): 1,070 to 2,501 s each on 4 vCPUs (AMD EPYC, Intel Xeon).", "r²SCAN relaxation of the glass in our DFT code, 6 runs (117 atoms): 149 to 456 s each on 16 vCPUs (Intel Xeon).", "levels of the glass in our DFT code, once with HSE06 and twice with dielectric-dependent PBE0, 6 runs (117 atoms): 219 to 464 s each on 16 vCPUs (Intel Xeon).", "melt and quench of the insulator on the channel with PET-MAD, 10 runs (291 atoms): 753 to 1,647 s each on 16 vCPUs (AMD EPYC, Intel Xeon).", "r²SCAN relaxation of the stack in our DFT code, 10 runs (387 atoms): 202 to 472 s each on 16 vCPUs (Intel Xeon)."]}